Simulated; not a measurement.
{"formula": "Ag3IrBr7", "space_group": "Cm", "property": "band gap", "method": {"name": "HSE06, without phonons or spin–orbit coupling", "program": "dft", "known_error": "We have no test on such magnets, and in our tests on 44 magnetic insulators of 3d metals HSE06 missed the measured gap by 0.7 eV on average."}, "notes": ["The least direct gap is taken within one spin.", "In our tests on eight semiconductors of Ru or Ir, HSE06's gaps were 0.3 eV wider than measured on average, and r²SCAN's were the nearer in six.", "HSE06 with spin–orbit coupling isn't set up here for magnets.", "Spin–orbit coupling, which is left out, may change this gap.", "Coordinates of k are in the reciprocal axes of the conventional cell.", "The remaining notes are on the crystal's structure and ground state.", "Without a U, r²SCAN+rVV10 can turn an insulating oxide or halide with moments into a metal.", "r²SCAN+rVV10 can give a metal moments that are too large, or that the real one lacks, and can choose the wrong order."], "caution": "The crystal's structure or ground state is in some doubt; see the notes after the results.", "structure": {"cell": {"a": 12.181, "b": 7.951, "c": 7.003, "beta": 114.75}, "sites": [["Ag", "2a", 0, 0, 0], ["Ag", "4b", 0.0417, 0.2855, 0.4989], ["Ir", "2a", 0.5357, 0, 0.9932], ["Br", "2a", 0.3897, 0, 0.154], ["Br", "2a", 0.6762, 0, 0.81], ["Br", "2a", 0.9425, 0, 0.3381], ["Br", "4b", 0.1588, 0.2796, 0.238], ["Br", "4b", 0.4142, 0.2224, 0.7448]], "relaxed_in": "r²SCAN+rVV10", "starting_structure": "a calculated one from the Alexandria database"}, "values": {"band_gap_eV": 0.12, "gap_type": "indirect", "valence_top_at": "Γ", "conduction_bottom_at": "zone-boundary point k = (1, 0, 0)", "least_direct_gap_eV": 0.33, "least_direct_gap_at": "zone-boundary point k = (1, 0, 0)", "band_gap_with_spin_orbit_eV": null, "sizes_of_the_largest_moments_within_atomic_spheres_μB": {"Br": 0.18, "Ag": 0.14}}, "ground_state": {"method": "r²SCAN+rVV10", "program": "dft", "energy_above_hull_meV_per_atom": 56, "band_gap_eV": 0.0, "band_gap_with_spin_orbit_eV": 0.0, "magnetic_order": "ferromagnetic", "kind_of_order_is_decided_in_this_method": false}, "notes_on_the_results": {"notes": ["Both edges belong to the minority spin.", "The remaining notes are on the crystal's structure and ground state.", "The magnetic order is undecided, since a rougher run with opposed spins, which are slight within the atomic spheres, ended near or below parallel spins and wasn't followed up.", "The ground state's Fermi level lies about 0.3 eV below a gap of about 1.5 eV, with 1 hole between them for every 11 atoms.", "Spin–orbit coupling takes the ground state's density of states at the Fermi level from 0.31 to 0.43 per eV per atom."]}, "run_times": {"this_property": ["HSE06 single point with band energies, 2 runs (11 atoms, 60 k-points, spin-polarised): 1.9 min (bands at 7 k-points) and 2.9 min (bands at 5 k-points) on 16 vCPUs (Intel Xeon).", "PBEsol+U single point (11 atoms, 8 k-points, spin-polarised): 13 s on 4 vCPUs (Intel Xeon).", "HSE06 single point (11 atoms, 60 k-points, spin-polarised): 2.0 min on 16 vCPUs (Intel Xeon).", "Together these used 1.8 vCPU-hours."]}}